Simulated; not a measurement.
{"formula": "KNaNbOF5", "space_group": "P4/nmm", "property": "lattice thermal conductivity", "of": {"temperature_K": 600}, "method": {"name": "the phonons' Boltzmann equation with three-phonon, four-phonon and isotope scattering, and wave-like tunnelling between branches, on forces from r²SCAN", "program": "The DFT code, phono3py 4.13 and FourPhonon 1.3, with our own scripts for the force constants", "known_error": "In our tests near 300 K, some in PBEsol, crystals that were too anharmonic for this method or had imaginary modes came out at 0.3 to 4 times the measured value."}, "notes": ["The crystal is taken as perfectly ordered, and any mixing of its elements on one kind of site, as in a solid solution, would usually lower the conductivity, and greatly if their masses differ widely.", "An element's sites are numbered in the order in which the structure lists them.", "Wavevectors q are in the reciprocal axes of the conventional cell.", "The remaining notes are on the crystal's structure and ground state.", "In a wide-gap oxide of Ti, V, Nb, Ta, Mo or W, the gap in r²SCAN is typically 0 to 15% below the measured edge of absorption, by our tests."], "caution": "Some of these results are doubtful; see the notes after them.", "values": {"conductivity_W_per_m_K": null}, "structure": {"origin_choice": 2, "cell": {"a": 5.918, "c": 8.514}, "sites": [["K", "2a", 0.75, 0.25, 0], ["Na", "2c", 0.25, 0.25, 0.266], ["Nb", "2c", 0.25, 0.25, 0.736], ["O", "2c", 0.25, 0.25, 0.5336], ["F", "2c", 0.25, 0.25, 0.9905], ["F", "8j", 0.0191, 0.0191, 0.7751]], "relaxed_in": "r²SCAN", "starting_structure": "a calculated one from the Materials Project"}, "ground_state": {"method": "r²SCAN", "program": "dft", "energy_above_hull_meV_per_atom": 9, "magnetic_order": "none"}, "notes_on_the_results": {"notes": ["The conductivity isn't settled, since at 600 K the calculated widths of its phonons are on average 39.1% of their frequencies, counting none as over 100%, and we trust this perturbation theory only up to 8%. Without four-phonon scattering, whose calculated rates are unsure once they are so high, the mean width would be 13.3%. The fitted force constants give no imaginary phonon.", "The solution itself came to 0.67 W/(m K), as a mean over directions. That and the figures below may be far off, and count as no values. In our tests, crystals that were too anharmonic mostly came out at 0.4 to 0.9 times their measured conductivities, but CuI at 4 times. The force constants were fitted to the forces in 66 randomly displaced supercells, with Born charges found by perturbation theory with r²SCAN.", "By direction, the solution came to 0.70 W/(m K) in the plane of a and b, and 0.61 along c.", "The heat capacity is 2.38 MJ/(m³ K). In displacements as large as classical thermal motion's, the cubic forces are 28% of the harmonic ones. The strongest bonds set that figure, which says little of a loosely held atom. Over all the modes, most of which carry little heat, the phonons' widths are on average 39.1% of their frequencies, and would be 13.3% without four-phonon scattering. Four-phonon collisions make 45% of the scattering of those that carry the heat.", "Half of the heat is carried by phonons below 33 cm⁻¹, and nine tenths below 396, in a spectrum that reaches 1010 and whose widest gap runs from 625 to 968. Half is carried by free paths of over 3.0 nm, in modes that hold 0.47% of the heat capacity. Half is carried by phonons that are faster than 2.1 km/s, and half by those that live longer than 1.4 ps. These medians follow whichever modes still carry the heat, so more scattering can raise them.", "By frequency, in steps of 100 cm⁻¹ from zero, the shares of the heat are 78, 3, 7, 2, 1 and 7%, with 2% above 600. By branch, counted from the lowest at each wavevector, the first 6 carry 42, 21, 3, 1, 7 and 0%, and the other 48 together 26%.", "These are the 8 modes with the largest shares of the heat on this mesh of 405 wavevectors, each with its number of equivalent wavevectors, its frequency, speed and lifetime, and their joint share: branch 1 at q = (1/9, 0, 0), ×4, 10 cm⁻¹, 1.9 km/s, 19 ps, 8.0%; branch 2 at q = (1/9, 0, 0), ×4, 20 cm⁻¹, 3.1 km/s, 5.1 ps, 6.0%; branch 1 at q = (1/9, 0, 1/5), ×8, 23 cm⁻¹, 2.8 km/s, 2.6 ps, 5.0%; branch 2 at q = (1/9, 0, 1/5), ×8, 23 cm⁻¹, 2.5 km/s, 2.7 ps, 4.2%; branch 5 at q = (0, 0, 1/5), ×2, 37 cm⁻¹, 4.4 km/s, 2.2 ps, 3.5%; branch 2 at q = (1/9, 0, 2/5), ×8, 29 cm⁻¹, 2.8 km/s, 2.5 ps, 3.4%; branch 1 at q = (1/9, 1/9, 0), ×4, 16 cm⁻¹, 2.1 km/s, 5.9 ps, 3.0%; branch 1 at q = (1/9, 0, 2/5), ×8, 27 cm⁻¹, 2.2 km/s, 2.8 ps, 2.6%. The modes nearest Γ also stand for the longer waves that the mesh misses, so their shares, and those of the lowest frequencies, depend on the mesh. The four-phonon rates are sampled at random, so the lifetime and share of a mode that is scattered mostly that way can be far off.", "It would be 66% higher without four-phonon scattering, the same with one isotope of each element, and the same by relaxation times, which treat every collision as resisting the flow. Tunnelling between modes gives 73% of it, or 0.49 W/(m K), which is left out of the shares of the heat above. Our own correction for the longest sound waves, which phono3py's mesh samples poorly, gives 4% of the conductivity. In grains of 100 nm, whose walls scatter every phonon, it is 0.66 W/(m K), or 99% as much. That includes 0.49 W/(m K) of tunnelling, which was calculated again with the walls' scattering added to the modes' widths. Of the heat in those grains, tunnelling aside, half is carried below 37 cm⁻¹ and nine tenths below 418, and the lowest three branches carry 63%. With tunnelling, the conductivity within such a grain is 0.69 W/(m K) along a, 0.69 along b and 0.60 along c. Tunnelling isn't calculated again for the mean values without four-phonon scattering and with one isotope of each element, but is held at 0.49 W/(m K).", "By the fitted force constants, the lowest optical mode at Γ is 28 cm⁻¹, with 64% of its kinetic energy on F (42% on F2 and 22% on F1), 20% on O and 11% on K; and the lowest mode of the waves that double the cell, at Z, is 19 cm⁻¹, moving the atoms mostly perpendicular to c, with 37% of its kinetic energy on F (30% on F2), 36% on Nb and 15% on K. Under 40 cm⁻¹ the fit can be off by tens of cm⁻¹, and can hide a weak instability. A mode can be low because its atoms are heavy, so these shares needn't show which atom is held most loosely.", "At 600 K its phonons are strongly damped. Heat then also shifts their frequencies, which is left out, and can change the value by a third or more. The widths and the four-phonon share may be too high, and the conductivity too low, since the crystal has stiff bonds, with phonons up to 1010 cm⁻¹, and where such bonds swing, as in a molecular ion, this method can overstate four-phonon scattering.", "In its harmonic spectrum, by frozen waves, a mode at Γ or on the zone's boundary is too soft, beside the calculation's noise, to be sure of its frequency or that it's real."]}, "run_times": {"this_property": ["Drawing of randomly displaced supercells: 2 s on 4 vCPUs (AMD EPYC).", "r²SCAN single point, 46 runs: from 8 s (90 atoms, 2 k-points) to 18 s (90 atoms, 6 k-points) on 16 vCPUs (AMD EPYC), summing to 8.7 min.", "r²SCAN single point, 24 runs: from 13 s (54 atoms, 4 k-points) to 21 s (72 atoms, 2 k-points) on 4 vCPUs (AMD EPYC), summing to 6.3 min.", "r²SCAN DFPT permittivity and Born charges with their ground state (18 atoms, 36 k-points, further k-points of its own for the field's response): 9 s on 16 vCPUs (AMD EPYC).", "phono3py and FourPhonon, phonon Boltzmann transport with three-phonon scattering and randomly sampled four-phonon processes, after a fit of force constants to given forces (18 atoms, 405 three-phonon q-points): 2.5 min on 16 vCPUs (Intel Xeon).", "Together these used 3.4 vCPU-hours."]}}